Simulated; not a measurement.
{"formula": "ZrCuAgAl", "space_group": "F-43m", "property": "plasma frequency and Fermi velocity", "method": {"name": "r²SCAN", "program": "The DFT code and BoltzTraP2 26.3.1", "known_error": "In our tests on 28 metals, its plasma frequencies missed the measured ones by 13% in the median and were mostly too high, most of all in the magnets Fe and FeSn, at 1.7 and 2.6 times the measured."}, "notes": ["BoltzTraP2 interpolated the bands from 120 irreducible k-points. The sums over the Fermi surface are at 300 K, without spin–orbit coupling. The plasma frequency is Drude's, unscreened. All electrons are taken to have one mean free path λ, which isn't calculated. Correlations that make electrons heavier are left out."], "structure": {"cell": {"a": 6.418}, "sites": [["Zr", "4a", 0, 0, 0], ["Cu", "4c", 0.25, 0.25, 0.25], ["Ag", "4d", 0.75, 0.75, 0.75], ["Al", "4b", 0.5, 0.5, 0.5]], "relaxed_in": "r²SCAN", "starting_structure": "a calculated one from the Open Quantum Materials Database"}, "values": {"plasma_frequency_eV": 5.3, "rms_fermi_velocity_1e5_m_per_s": 7.52, "resistivity_times_mean_free_path_1e-16_ohm_m2": 13.2}, "ground_state": {"method": "r²SCAN", "program": "dft", "energy_above_hull_meV_per_atom": 121, "magnetic_order": "none"}, "notes_on_the_results": {"notes": ["On their own k-mesh, these sums have 0.31 states per eV and atom at the Fermi level."]}, "run_times": {"this_property": ["r²SCAN single point with band energies, 3 runs (4 atoms, 9×9×9 k-mesh): from 9 s (bands at 47 k-points) to 27 s (bands at 320 k-points) on 4 vCPUs (Intel Xeon), summing to 52 s.", "BoltzTraP2, band interpolation and Boltzmann transport, 2 runs (4 atoms, 2 bands): 6 s (47 irreducible k-points) and 7 s (120 irreducible k-points) on 4 vCPUs (Intel Xeon).", "Together these used 4.3 vCPU-minutes."]}}